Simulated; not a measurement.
{"step": "AlH(CH3)2* → Al(CH3)2* + H*", "covered_by": "Sc*, 12 in the cell, or 10.3 a nm²", "face": "Al₃Sc(111)", "about": "Part of a network of reactions for the thermal atomic layer deposition of Al3Sc on itself. The slab was cut from the crystal at rev-vdW-DF2's lattice (a = 4.094 Å), and is 7.3 Å thick, with its lowest 50% of atoms held and Al and Sc outermost. In rev-vdW-DF2 it had the lowest surface energy of 9 endings of 5 low-index faces that aren't polar, each in its smallest cell, at chemical potentials midway between those of the film's equilibria with its two neighbouring solids. In rev-vdW-DF2's tests of this slab with Cl, CO and an adatom, a finer k-mesh than the energies' moved an energy of adsorption by up to 0.03 eV (2.3%), a wider cell (where the site was the same) by 0.04 eV (2.8%), and more held layers by 0.11 eV (7.6%), where the percentages are of those energies' mean size.", "method": "Plane-wave PAW DFT in our DFT code. rev-vdW-DF2 made the structures and vibrations, from starts that learned potentials proposed, and r²SCAN+rVV10, optB88-vdW and RPBE are single points on those structures. optB88-vdW is close kin to rev-vdW-DF2, so their agreement shows little. RPBE has no dispersion, so it binds large fragments too weakly, to the slab and to each other. A star marks what is adsorbed. Energies are electronic, with no zero-point energy unless they say so. PET-MAD ran with D3 dispersion. The slab is Al48Sc16, with its lowest 32 atoms held, in a cell of 1.16 nm² by 27.5 Å, with a dipole correction. Its k-mesh is 2×2 shifted for structures and 3×3 shifted for energies, which are extrapolated from a Gaussian smearing of 0.2 eV. Each energy had a search for lower electronic states. rev-vdW-DF2's also tested for a magnet, and the other methods have spin only where it found one. But r²SCAN+rVV10, which favours magnets, was tried with spin on this layer in any case. In a bond or a structure the slab's atoms are marked (s) and the layer's (l), and z is from the slab's highest atom under the layer alone. Atoms count as bonded within 1.22 times the sum of their covalent radii plus 0.1 Å, and hollows of different stacking aren't told apart. Wavenumbers are with the slab held still, so by the reduced mass the stretch of a bond to one of its atoms is too low, by up to about half where that atom is much the lighter. The layer is held still too, so the stretch of a heavy atom's bond to one of its light atoms can be several times too low. The layer serves as the surface. Its atoms stay near their places in the lowest arrangement found in which all touch the slab, and none of the slab's moves by over about 1.8 Å. Each energy is taken against that layer alone. Whatever the equation names is added to the whole layer. Whether such a layer would form, or last at a process's temperature, isn't tested here. Each reactant and product is at its lowest found, in a cell of its own with the whole layer.", "the_layer_alone_in_rev-vdW-DF2": {"copies_by_their_bonds": {"Sc to 3 Al": 8, "Sc to 1 Sc": 4}, "contacts_of_bonding_length_between_copies": {"Sc–Sc": 36}}, "search": "The learned potential PET-MAD began 18 scans and 40 guesses with the bonds half made, and refined the lowest. DFT tried 2 of its lowest paths, and a lower one may exist. Moves between sites are taken to be faster than the step.", "known_errors": ["Against 15 barriers of small molecules on Ru, Rh, Ir and NiAl, derived from measurements (three are those of functionals that match molecular beams, one of them RPBE), the mean absolute error was 0.41 eV (46% of the mean size) in rev-vdW-DF2, 0.50 (55%) in r²SCAN+rVV10, 0.35 (39%) in optB88-vdW and 0.16 (18%) in RPBE. On average rev-vdW-DF2 put the 7 from the gas 0.56 eV (77%) too low, the 5 splittings on the surface 0.29 eV (31%) too low and the 3 recombinations 0.28 eV (22%) too high. In rev-vdW-DF2, 29 differences between them of over 0.2 eV (0.87 on average) were 58% off, and 86% had the right sign. So rev-vdW-DF2 missed our pass mark (0.2 eV and 25%, with differences under 50% off and 85% right in sign). RPBE met it. Trends between faces are barely tested. No measured case had a halogen, a precursor or a large ligand, or was on Mo or a silicide.", "In all 26 whole reactions that were checked against tabulated enthalpies (of metal halides, carbonyls and RuO₄), all four methods put the way from the gaseous precursor to the film too far uphill, by a mean 1.6 to 1.9 eV a molecule (47% to 57% of the mean size). Their spread doesn't show this error, and how it's shared among the steps is unknown.", "That check is of clean faces. Among spectators only two values were checked, water's binding among O on Ru and CO's barrier to burning among O on Rh (with 0.44 of a layer, against the measured 0.5), and the mean absolute error was 0.18 eV (20% of the mean size) in rev-vdW-DF2, 0.33 (37%) in r²SCAN+rVV10, 0.18 (21%) in optB88-vdW and 0.27 (30%) in RPBE. These are too few for a pass.", "A lower arrangement may exist. A fragment that is no step's reactant has seldom had such a start.", "Of 161 random states and tops on covered faces, a search twice as long from another seed found one lower by over 0.1 eV for 29 (18%), by 1.12 eV at most, and only a higher one for 25. It found one for 1 of the 2 that had none.", "In 14 random cases with no spin in the narrower cells, VASP's r²SCAN+rVV10 gave the saddles' heights over their two ends within 0.008 eV of this program's on average (1.0% of their mean size), and 0.04 eV at worst."], "outcome": "The top is a saddle that was converged on DFT's forces, with a negative curvature along its mode. DFT relaxations from its two sides gave the structures before and after it. Those could stop at 0.05 eV/Å, so either may be a shelf and no true minimum.", "top_above_the_reactants_eV": {"covered": {"rev-vdW-DF2": 0.14, "r²SCAN+rVV10": 0.25, "optB88-vdW": 0.15, "RPBE": 0.35, "range": "0.21 eV, 94% of their mean size (0.11 eV without RPBE)"}}, "top_above_the_free_molecule_eV": {"covered": {"rev-vdW-DF2": -2.53, "r²SCAN+rVV10": -2.7, "optB88-vdW": -2.53, "RPBE": -1.63, "range": "1.07 eV, 46% of their mean size (0.17 eV without RPBE)", "signs": "agree"}, "clean": {"rev-vdW-DF2": -1.62, "r²SCAN+rVV10": -1.81, "optB88-vdW": -1.59, "RPBE": -0.89}}, "top_above_the_products_eV": {"covered": {"rev-vdW-DF2": 0.65, "r²SCAN+rVV10": 0.78, "optB88-vdW": 0.66, "RPBE": 0.86, "range": "0.21 eV, 28% of their mean size (0.13 eV without RPBE)"}, "clean": {"rev-vdW-DF2": 0.3, "r²SCAN+rVV10": 0.33, "optB88-vdW": 0.31, "RPBE": 0.31}}, "reaction_energy_eV": {"covered": {"rev-vdW-DF2": -0.51, "r²SCAN+rVV10": -0.53, "optB88-vdW": -0.51, "RPBE": -0.52, "range": "0.02 eV, 4% of their mean size (0.02 eV without RPBE)", "signs": "agree"}}, "rise_of_the_top_from_the_clean_face_eV": {"rev-vdW-DF2": -0.91, "r²SCAN+rVV10": -0.89, "optB88-vdW": -0.95, "RPBE": -0.74, "range": "0.21 eV, 24% of their mean size (0.06 eV without RPBE)", "signs": "agree"}, "rates": {"about": "By transition-state theory, at kT/h over the highest in free energy of the top and the two sides, with no tunnelling, diffusion or count of equivalent paths. Where two fragments meet, a constant is per site, and is to be multiplied by both coverages. The adsorbate's atoms vibrate harmonically on a rigid slab, with imaginary modes and those under 50 cm⁻¹ raised to that, which understates the entropy of what is loosely bound. They leave out the layer's own vibrations and the entropy of its arrangements.", "°C": [200, 300, 400], "forward": {"rev-vdW-DF2_zero_point_change_to_the_top_eV": -0.1, "rev-vdW-DF2_prefactor_over_the_top_at_300_°C_per_s": "2.1e+13", "log10_rate_constant_per_s": {"rev-vdW-DF2": [12.8, 13.0, 13.1], "r²SCAN+rVV10": [11.6, 12.0, 12.2], "optB88-vdW": [12.7, 12.8, 13.0], "RPBE": [10.6, 11.1, 11.5], "range": [2.2, 1.9, 1.6], "range_without_RPBE": [1.2, 1.0, 0.9]}}, "backward": {"rev-vdW-DF2_zero_point_change_to_the_top_eV": -0.08, "rev-vdW-DF2_prefactor_over_the_top_at_300_°C_per_s": "1.8e+13", "log10_rate_constant_per_s": {"rev-vdW-DF2": [7.2, 8.3, 9.1], "r²SCAN+rVV10": [5.8, 7.2, 8.1], "optB88-vdW": [7.1, 8.2, 9.0], "RPBE": [4.9, 6.4, 7.4], "range": [2.3, 1.9, 1.7], "range_without_RPBE": [1.4, 1.1, 1.0]}}, "from_the_gas": {"about": "Of an ideal gas that is trapped at every collision, and then either leaves or takes this step, on 15 sites a nm².", "collisions_per_site_and_s_at_10_Pa": [11000.0, 9600.0, 8900.0], "log10_chance_per_collision": {"rev-vdW-DF2": [0.0, 0.0, 0.0], "r²SCAN+rVV10": [0.0, 0.0, 0.0], "optB88-vdW": [0.0, 0.0, 0.0], "RPBE": [0.0, 0.0, 0.0], "range": [0.0, 0.0, 0.0], "range_without_RPBE": [0.0, 0.0, 0.0]}}}, "in_rev-vdW-DF2": {"apart": {"AlH(CH3)2*": "Al to 4 Sc; C to 1 Sc (×2); H to 1 Sc", "Al(CH3)2*": "Al to 4 Sc; C to 1 Sc (×2)", "H*": "H to 3 Sc"}, "along_the_path": {"before": {"eV_against_the_top_on_the_structures_mesh": -0.01, "parting_Al1–H10_Å": 1.9, "bonded": "Al to 4 Sc; C to 2 Sc; H to 1 Sc (×2); H to 2 Sc"}, "top": {"eV_against_the_top_on_the_structures_mesh": 0.0, "parting_Al1–H10_Å": 2.15, "bonded": "Al to 4 Sc; C to 2 Sc; H to 1 Sc (×2); H to 2 Sc"}, "after": {"eV_against_the_top_on_the_structures_mesh": -0.15, "parting_Al1–H10_Å": 3.12, "bonded": "Al to 4 Sc; C to 3 Sc; H to 1 Sc (×2); H to 3 Sc"}}, "at_the_top": {"bonds_to_the_slab_Å": {"Al1–Sc(l)": [2.81, 2.89, 3.05, 3.15], "C6–Sc(l)": [2.51, 2.54], "H7–Sc(l)": [2.17], "H8–Sc(l)": [2.2], "H10–Sc(l)": [2.08, 2.09]}, "own_bonds_Å": {"Al1–C2": 1.99, "Al1–C6": 2.19, "C6–H7": 1.16, "C6–H8": 1.15}, "bader_charge_e": -1.93, "bader_charges_e": {"Al1": 0.74, "C2": -0.7, "C6": -0.88}, "work_function_eV": {"the_layer_alone": 3.72, "with_it": 3.77}, "wavenumbers_cm-1": "319i 72 81 92 152 165 182 216 254 366 393 554 601 611 654 782 874 1041 1166 1254 1307 1348 1398 1406 2201 2310 2926 2934 2995 3009", "structure_Å": "Al1 0.00 0.00 4.54; C2 0.56 -0.07 6.45; H3 -0.31 0.02 7.12; H4 1.26 0.74 6.70; H5 1.06 -1.03 6.67; C6 -0.76 2.04 4.31; H7 -0.26 3.07 4.14; H8 -1.83 2.21 3.91; H9 -0.94 2.09 5.40; H10 1.92 0.38 3.66; Sc(l) 1.38 -1.03 2.22; Sc(l) -1.61 0.67 2.34; Sc(l) 1.32 2.22 2.91; Sc(l) -1.41 -2.39 3.06"}}, "doubts": ["Some of these results are doubtful; see the notes after them."], "notes_on_the_results": {"doubts": ["AlH(CH3)2* had the program's warning on its electronic state: unconfirmed state.", "On PET-MAD 66 of 112 starts of AlH(CH3)2* broke up, so it may split as it lands. Its state is only the lowest that stayed whole.", "H* has a moment in r²SCAN+rVV10 that differs from rev-vdW-DF2's by over 2 μB, so that energy may include the slab's own magnetism.", "H* had the program's warning on its electronic state: density in vacuum.", "The top has a moment in r²SCAN+rVV10 that differs from rev-vdW-DF2's by over 2 μB, so that energy may include the slab's own magnetism.", "The layer alone has a moment in r²SCAN+rVV10 that differs from rev-vdW-DF2's by over 2 μB, so that energy may include the slab's own magnetism."]}, "run_times": ["a search for a fragment's layers with the learned potential PET-MAD (84 atoms): 1,214 s on 16 vCPUs (AMD EPYC).", "anneals by molecular dynamics, and relaxations with a learned potential, and not DFT (76 atoms): 94 s on one shared H100.", "relaxations with a learned potential, and not DFT (76 atoms): 1 s on one shared H100.", "rev-vdW-DF2 relaxation of a slab in our DFT code, 5 runs (76 atoms): 102 to 203 s each on 16 vCPUs (AMD EPYC, Intel Xeon).", "rev-vdW-DF2 single point on a slab in our DFT code, with a search for lower electronic states, 4 runs (76 to 86 atoms): 24 to 715 s each on 16 vCPUs (AMD EPYC, Intel Xeon).", "a search for a fragment's poses with the learned potential PET-MAD (86 atoms): 1,518 s on 16 vCPUs (Intel Xeon).", "a search for a step's saddles with the learned potential PET-MAD (86 atoms): 976 s on 16 vCPUs (AMD EPYC).", "rev-vdW-DF2 search for a saddle and its ends in our DFT code, with the learned potential PET-MAD choosing the steps (86 atoms): 915 s on 16 vCPUs (Intel Xeon).", "r²SCAN+rVV10 single point on a slab in our DFT code, with a search for lower electronic states, 4 runs (76 to 86 atoms): 116 to 2,993 s each on 16 vCPUs (AMD EPYC, Intel Xeon).", "optB88-vdW single point on a slab in our DFT code, with a search for lower electronic states, 2 runs (76 to 86 atoms): 48 to 212 s each on 16 vCPUs (AMD EPYC, Intel Xeon).", "RPBE single point on a slab in our DFT code, with a search for lower electronic states, 2 runs (76 to 86 atoms): 55 to 72 s each on 16 vCPUs (Intel Xeon).", "rev-vdW-DF2 force constants of an adsorbate by finite differences in our DFT code, 2 runs (86 atoms): 686 to 896 s each on 16 vCPUs (Intel Xeon)."]}